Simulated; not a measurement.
{"formula": "V5Ru2Rh", "space_group": "I4/mmm", "property": "magnetic ordering temperature, exchange couplings and magnons", "method": {"name": "r²SCAN linear response, with a classical Monte Carlo", "program": "The DFT code and UppASD 6.0.2"}, "notes": ["The spins are turned slightly, with all the electrons free to relax, and the energy is mapped on E = −Σ J e·e over pairs of unit vectors, so a positive J favours parallel spins.", "The Curie–Weiss temperature is much rougher than an ordering temperature, and can have the wrong sign where couplings compete.", "A coupling's neighbours are the number of such pairs that an atom of its first site has, on average.", "An element's sites are numbered as they come in the structure.", "The remaining notes are on the crystal's structure and ground state.", "r²SCAN can give a metal moments that are too large, or that the real one lacks, and can choose the wrong order."], "caution": "Some of these results are doubtful; see the notes after them.", "structure": {"cell": {"a": 5.981, "c": 6.009}, "sites": [["V", "2a", 0, 0, 0], ["V", "8f", 0.25, 0.25, 0.25], ["Ru", "4c", 0, 0.5, 0], ["Rh", "2b", 0, 0, 0.5]], "relaxed_in": "r²SCAN", "starting_structure": "a calculated one from the Alexandria database"}, "values": {"curie_temperature_K": 480, "mean_field_temperature_K": 781, "curie_weiss_temperature_K": -653, "model_keeps_the_order": true, "magnon_bandwidth_meV": 734, "spin_wave_stiffness_meV_Å2": 1300, "exchange_stiffness_pJ_per_m": 9.2, "mean_spins_with_what_they_induce_μB": {"V1": 1.1, "V2": 0.75}, "chief_couplings": [{"pair": "V1–V2", "distance_Å": 2.59, "neighbours": 8, "spins": "opposed", "J_meV": -46.7}, {"pair": "V1–V2", "distance_Å": 4.96, "neighbours": 16, "spins": "opposed", "J_meV": -1.6}, {"pair": "V1–V2", "distance_Å": 6.53, "neighbours": 24, "spins": "opposed", "J_meV": 0.7}, {"pair": "V2–V2", "distance_Å": 3.0, "neighbours": 6, "spins": "parallel", "J_meV": 2.9}, {"pair": "V2–V2", "distance_Å": 4.24, "neighbours": 4, "spins": "parallel", "J_meV": -2.3}, {"pair": "V2–V2", "distance_Å": 4.24, "neighbours": 4, "spins": "parallel", "J_meV": -0.9}, {"pair": "V2–V2", "distance_Å": 4.24, "neighbours": 4, "spins": "parallel", "J_meV": 0.6}, {"pair": "V2–V2", "distance_Å": 5.19, "neighbours": 6, "spins": "parallel", "J_meV": 2.4}, {"pair": "V2–V2", "distance_Å": 5.19, "neighbours": 2, "spins": "parallel", "J_meV": -0.5}]}, "ground_state": {"method": "r²SCAN", "program": "dft", "energy_above_hull_meV_per_atom": 50, "magnetic_order": "ferrimagnetic"}, "notes_on_the_results": {"notes": ["In this calculation it is a metal. The moments on Ru (0.24 μB) and Rh (0.33 μB) count as induced, and not as spins. Induced moments are by Hirshfeld's partitioning.", "All of one atom's couplings add up to: V1 +385, V2 +114 meV. In such a sum each counts as positive where it favours this order. The model fades them out between 12 and 24 Å, and each sum is of the faded ones, though the chief couplings are given whole. In the model, parallel spins lie 153 meV per spin above this order, with the structure held.", "In the model this order is stable against every small turn, so no spiral, canting or other order lies lower.", "Moments this small change their size as they turn, which the model leaves out, so the temperatures may be wrong by a factor of two or more. In a ferrimagnet the Curie–Weiss temperature describes only the susceptibility far above the transition, and says little about the transition itself.", "The magnons are from linear spin-wave theory without anisotropy. The higher magnons would be broadened by the electrons' spin flips. The model holds these small moments at a fixed size, so its magnons may be far off.", "The response is on a k-mesh of 864 points, with a smearing of 0.1 eV.", "A metal's distant couplings converge slowly. In our test on 142 metals of up to 16 atoms, by the force theorem, a k-mesh 1.5 times as fine, with the couplings faded out by 36 Å, changed the mean-field temperature by a median 1%. It changed those stiffnesses and magnon speeds that we would give as values by a median 3%, and one in ten by over 14%, and it reversed the order's stability against small turns in 9 of the metals."]}, "run_times": {"this_property": ["r²SCAN single point (8 atoms, 192 k-points, spin-polarised, light settings): 12 s on 4 vCPUs (Intel Xeon).", "r²SCAN single point with exchange couplings (8 atoms, 864 k-points, spin-polarised): 12 min on 8 vCPUs (Intel Xeon).", "UppASD, classical Heisenberg Monte Carlo temperature scan with the model's ground state and spin waves (5 spins and 6,655 couplings per cell, supercells of some thousands of spins): 17 min on 4 vCPUs (AMD EPYC).", "Together these used 2.7 vCPU-hours."]}}